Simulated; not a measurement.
{"formula": "CaYZn4", "space_group": "Immm", "property": "electric field gradients and quadrupole couplings", "method": {"name": "r²SCAN", "program": "dft", "known_error": "In our tests on 74 crystals, 83 quadrupole couplings of various elements lay typically 10% from the measured ones, and within 25% four times in five, though small ones can be far off."}, "notes": ["The gradients are for atoms at rest. Vzz is the tensor's principal value of largest size. A coupling is the size of eQVzz/h, for the isotope's tabulated quadrupole moment Q (Stone, IAEA, INDC(NDS)-0833, 2021)."], "caution": "Some of these results are doubtful; see the notes after them.", "structure": {"cell": {"a": 4.431, "b": 7.263, "c": 7.659}, "sites": [["Ca", "2a", 0, 0, 0], ["Y", "2d", 0.5, 0, 0.5], ["Zn", "8l", 0, 0.2379, 0.3326]], "relaxed_in": "r²SCAN", "starting_structure": "a calculated one from the Alexandria database"}, "values": {"sites": {"Ca": {"Vzz_1e21_V_per_m2": -1.66, "asymmetry": 0.87, "isotope": "43Ca", "quadrupole_coupling_size_MHz": 1.63, "highest_NQR_line_MHz": 0.321}, "Y": {"Vzz_1e21_V_per_m2": 2.21, "asymmetry": 0.0}, "Zn": {"Vzz_1e21_V_per_m2": 8.42, "asymmetry": 0.02, "Vzz_axis": "at 89° to its shortest bond (to Zn)", "isotope": "67Zn", "quadrupole_coupling_size_MHz": 24.8, "highest_NQR_line_MHz": 7.45}}}, "ground_state": {"method": "r²SCAN", "program": "dft", "energy_above_hull_meV_per_atom": 18, "magnetic_order": "none"}, "notes_on_the_results": {"notes": ["Among the atoms of Zn, Vzz lies along 2 different directions.", "At Ca and Y, a coarser mesh of k-points may change the gradient by up to a quarter, or by 0.04 × 10²¹ V/m² where it is small.", "Where the asymmetry is near 1, Vzz's sign and axis say little."]}, "run_times": {"this_property": ["r²SCAN single point with electric field gradients (6 atoms, 3,600 k-points): 8 s on 16 vCPUs (AMD EPYC).", "r²SCAN single point with electric field gradients (6 atoms, 1,440 k-points): 34 s on 4 vCPUs (Intel Xeon).", "Together these used 4.4 vCPU-minutes."]}}